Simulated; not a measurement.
{"formula": "Pb2O3", "space_group": "P2_1/c", "property": "cell", "units": {"volume": "Å³ per atom", "a": "Å", "b": "Å", "c": "Å", "β": "degrees"}, "notes": ["A calculated cell leaves out zero-point and thermal expansion, unless its method names them.", "The starting structure is a calculated one from the Materials Project, with 20 atoms in the primitive cell.", "A method without structure_from relaxed the crystal itself. Its time sums all of its runs on this crystal, with any search of magnetic orders. A method with structure_from starts from that ground state, whose runs its time leaves out, and so does one with relaxed_again_from, which then relaxes the crystal by its own method. Runs on elements and free atoms, which many crystals share, are mostly left out too. Machines differ, so like runs' times can differ severalfold. K-points are counted before symmetry."], "calculated": {"the local density approximation": [{"method": "LDA", "program": "our DFT code", "values": {"volume": 14.89, "a": 7.48, "b": 5.61, "c": 7.702, "β": 112.9}, "vCPU_hours": 0.2, "longest_run": "Our DFT code, LDA relaxation (20 atoms, 36 k-points, 9 steps): 32 s on 4 vCPUs (AMD EPYC)"}], "GGAs": [{"method": "AM05", "program": "VASP 6.6.1", "values": {"volume": 15.68, "a": 7.603, "b": 5.683, "c": 7.87, "β": 112.77}}, {"method": "BLYP", "program": "our DFT code", "values": {"volume": 17.21, "a": 7.822, "b": 5.865, "c": 8.104, "β": 112.24}, "vCPU_hours": 0.23, "longest_run": "Our DFT code, BLYP single point with band energies (20 atoms, 72 k-points, bands at 27 k-points): 40 s on 4 vCPUs (AMD EPYC)"}, {"method": "PBE", "program": "VASP 6.6.1", "values": {"volume": 16.34, "a": 7.703, "b": 5.768, "c": 7.975, "β": 112.69}}, {"method": "PBE", "program": "our DFT code", "values": {"volume": 16.31, "a": 7.701, "b": 5.761, "c": 7.968, "β": 112.68}, "vCPU_hours": 0.22, "longest_run": "Our DFT code, PBE single point with band energies (20 atoms, 36 k-points, bands at 43 k-points): 38 s on 4 vCPUs (AMD EPYC)"}, {"method": "PBEsol", "program": "our DFT code", "values": {"volume": 15.43, "a": 7.567, "b": 5.668, "c": 7.812, "β": 112.87}, "vCPU_hours": 0.19, "longest_run": "Our DFT code, PBEsol single point (20 atoms, 120 k-points): 27 s on 4 vCPUs (AMD EPYC)"}, {"method": "PBEsol", "program": "VASP 6.6.1", "values": {"volume": 15.47, "a": 7.57, "b": 5.674, "c": 7.82, "β": 112.89}}, {"method": "revPBE", "program": "our DFT code", "values": {"volume": 16.87, "a": 7.775, "b": 5.81, "c": 8.079, "β": 112.43}, "vCPU_hours": 0.21, "longest_run": "Our DFT code, revPBE single point (20 atoms, 120 k-points): 27 s on 4 vCPUs (AMD EPYC)"}, {"method": "RPBE", "program": "our DFT code", "values": {"volume": 17.09, "a": 7.802, "b": 5.83, "c": 8.123, "β": 112.32}, "vCPU_hours": 0.16, "longest_run": "Our DFT code, RPBE single point (20 atoms, 120 k-points): 28 s on 4 vCPUs (AMD EPYC)"}], "GGAs with dispersion forces": [{"method": "BEEF-vdW", "program": "VASP 6.6.1", "values": {"volume": 16.59, "a": 7.743, "b": 5.803, "c": 8.004, "β": 112.71}}, {"method": "optB86b-vdW", "program": "VASP 6.6.1", "values": {"volume": 15.73, "a": 7.611, "b": 5.713, "c": 7.858, "β": 112.93}}, {"method": "optB88-vdW", "program": "VASP 6.6.1", "values": {"volume": 15.97, "a": 7.648, "b": 5.745, "c": 7.889, "β": 112.88}}, {"method": "PBE+D3", "program": "our DFT code", "values": {"volume": 15.77, "a": 7.622, "b": 5.709, "c": 7.867, "β": 112.87}, "vCPU_hours": 0.2, "longest_run": "Our DFT code, PBE+D3 single point (20 atoms, 120 k-points): 27 s on 4 vCPUs (AMD EPYC)"}, {"method": "rev-vdW-DF2", "program": "VASP 6.6.1", "values": {"volume": 15.82, "a": 7.625, "b": 5.724, "c": 7.869, "β": 112.87}}, {"method": "revPBE+D3", "program": "our DFT code", "values": {"volume": 15.78, "a": 7.626, "b": 5.708, "c": 7.875, "β": 112.95}, "vCPU_hours": 0.3, "longest_run": "Our DFT code, revPBE+D3 single point (20 atoms, 120 k-points): 27 s on 4 vCPUs (AMD EPYC)"}, {"method": "rVV10", "program": "VASP 6.6.1", "values": {"volume": 16.25, "a": 7.691, "b": 5.79, "c": 7.916, "β": 112.76}}, {"method": "vdW-DF-cx", "program": "VASP 6.6.1", "values": {"volume": 15.51, "a": 7.575, "b": 5.685, "c": 7.823, "β": 112.96}}, {"method": "vdW-DF2", "program": "VASP 6.6.1", "values": {"volume": 17.37, "a": 7.856, "b": 5.917, "c": 8.092, "β": 112.57}}, {"method": "vdW-DF3-opt2", "program": "VASP 6.6.1", "values": {"volume": 15.74, "a": 7.611, "b": 5.716, "c": 7.854, "β": 112.89}}], "meta-GGAs": [{"method": "LAK", "program": "VASP 6.6.1", "values": {"volume": 16.38, "a": 7.713, "b": 5.771, "c": 7.994, "β": 112.94}}, {"method": "MS2", "program": "VASP 6.6.1", "values": {"volume": 15.48, "a": 7.573, "b": 5.66, "c": 7.842, "β": 112.94}}, {"method": "revTPSS", "program": "VASP 6.6.1", "values": {"volume": 15.65, "a": 7.594, "b": 5.694, "c": 7.861, "β": 112.94}}, {"method": "r²SCAN", "program": "our DFT code", "values": {"volume": 15.63, "a": 7.601, "b": 5.673, "c": 7.879, "β": 113.02}, "vCPU_hours": 0.19, "longest_run": "Our DFT code, r²SCAN single point (20 atoms, 36 k-points, spin-polarised): 14 s on 4 vCPUs (AMD EPYC)"}, {"method": "r²SCAN", "program": "VASP 6.6.1", "values": {"volume": 15.66, "a": 7.603, "b": 5.678, "c": 7.883, "β": 113}}, {"method": "r²SCAN", "program": "ABINIT 10.8.3", "values": {"volume": 15.7, "a": 7.606, "b": 5.686, "c": 7.888, "β": 112.97}}, {"method": "r²SCAN+D3", "program": "our DFT code", "values": {"volume": 15.4, "a": 7.565, "b": 5.652, "c": 7.834, "β": 113.1}, "vCPU_hours": 0.18, "longest_run": "Our DFT code, r²SCAN+D3 single point (20 atoms, 36 k-points, spin-polarised): 25 s on 4 vCPUs (AMD EPYC)"}, {"method": "r²SCAN+D4", "program": "our DFT code", "values": {"volume": 15.46, "a": 7.573, "b": 5.658, "c": 7.845, "β": 113.1}, "vCPU_hours": 0.23, "longest_run": "Our DFT code, r²SCAN+D4 single point (20 atoms, 36 k-points, spin-polarised): 25 s on 4 vCPUs (AMD EPYC)"}, {"method": "r²SCAN+rVV10", "program": "our DFT code", "values": {"volume": 15.34, "a": 7.554, "b": 5.647, "c": 7.818, "β": 113.09}, "vCPU_hours": 0.19, "longest_run": "Our DFT code, r²SCAN+rVV10 single point (20 atoms, 120 k-points): 71 s on 4 vCPUs (AMD EPYC 7R32)"}, {"method": "SCAN", "program": "VASP 6.6.1", "values": {"volume": 15.53, "a": 7.587, "b": 5.667, "c": 7.856, "β": 113.1}}], "hybrid functionals": [{"method": "B3LYP", "program": "our DFT code", "values": {"volume": 16.34, "a": 7.717, "b": 5.745, "c": 7.989, "β": 112.67}, "vCPU_hours": 0.78, "longest_run": "Our DFT code, B3LYP relaxation (20 atoms, 24 k-points, 8 steps): 82 s on 16 vCPUs (AMD EPYC)"}, {"method": "HSE06", "program": "our DFT code", "values": {"volume": 15.61, "a": 7.611, "b": 5.651, "c": 7.881, "β": 112.93}, "vCPU_hours": 0.93, "longest_run": "Our DFT code, HSE06 single point with band energies (20 atoms, 75 k-points, bands at 3 k-points): 64 s on 16 vCPUs (AMD EPYC)"}, {"method": "HSE06", "program": "VASP 6.6.1", "values": {"volume": 15.54, "a": 7.603, "b": 5.641, "c": 7.865, "β": 112.9}}, {"method": "HSE06+D3", "program": "our DFT code", "values": {"volume": 15.01, "a": 7.516, "b": 5.595, "c": 7.761, "β": 113.08}, "vCPU_hours": 0.84, "longest_run": "Our DFT code, HSE06+D3 relaxation (20 atoms, 24 k-points, 8 steps): 98 s on 16 vCPUs (Intel Xeon)"}, {"method": "HSEsol", "program": "our DFT code", "values": {"volume": 15.08, "a": 7.524, "b": 5.597, "c": 7.781, "β": 113.03}, "vCPU_hours": 2.0, "longest_run": "Our DFT code, HSEsol relaxation (20 atoms, 24 k-points, 8 steps): 5.6 min on 16 vCPUs (AMD EPYC)"}, {"method": "PBE0", "program": "our DFT code", "values": {"volume": 15.58, "a": 7.606, "b": 5.649, "c": 7.875, "β": 112.93}, "vCPU_hours": 0.92, "longest_run": "Our DFT code, PBE0 single point with band energies (20 atoms, 75 k-points, bands at 3 k-points): 89 s on 16 vCPUs (Intel Xeon)"}, {"method": "r²SCAN0", "program": "our DFT code", "values": {"volume": 15.27, "a": 7.556, "b": 5.61, "c": 7.832, "β": 113.1}, "vCPU_hours": 0.81, "longest_run": "Our DFT code, r²SCAN0 relaxation (20 atoms, 24 k-points, 7 steps): 72 s on 16 vCPUs (AMD EPYC)"}, {"method": "r²SCANh", "program": "our DFT code", "values": {"volume": 15.48, "a": 7.585, "b": 5.647, "c": 7.855, "β": 113.03}, "vCPU_hours": 1.2, "longest_run": "Our DFT code, r²SCANh relaxation (20 atoms, 24 k-points, 7 steps): 2.4 min on 16 vCPUs (Intel Xeon)"}]}, "without_a_value": [{"methods": ["r²SCAN-L in VASP"], "why": "Our set-up doesn't run it."}, {"methods": ["OFR2 in VASP"], "why": "Our set-up doesn't run it."}]}